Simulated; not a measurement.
{"formula": "Cs2U3O8(TeO3)2", "space_group": "P-1", "property": "dielectric response", "method": {"name": "r²SCAN perturbation theory, at 0 K", "program": "dft", "known_error": "In our tests against measurements, in r²SCAN, electronic permittivities under 5, in transition metals' compounds, were typically 10% off (4 crystals), but no tested crystal had Pa or a heavier actinide."}, "notes": ["The indices and the reflectance, at normal incidence, hold well below the gap and above the vibrations, and the polarisability is by Clausius and Mossotti's relation. A single permittivity is a mean over directions, and the single index and the reflectance follow from the mean electronic permittivity. The principal indices are listed lowest first, and the birefringence is their spread.", "Tensors have x along a and y in the plane of a and b, and a Born tensor is that of the atom at its site's listed position, with a row for each direction of the field. An element's sites are numbered in the structure's order.", "The listed frequencies are harmonic, at Γ and transverse, with each degenerate set given once. Stability away from Γ wasn't calculated.", "The values leave out spin–orbit coupling.", "The remaining notes are on the crystal's structure and ground state.", "Where empty 5f levels set the gap, that in r²SCAN can be far narrower than a hybrid functional's, and we haven't tested it against measurement.", "With spin–orbit coupling a gap in r²SCAN is usually too narrow, so it needn't be nearer the real one than the gap without."], "values": {"static_permittivity": null, "electronic_permittivity": 3.47, "ionic_permittivity": null, "refractive_index": 1.86, "principal_refractive_indices": [1.668, 1.917, 1.989], "birefringence": 0.321, "reflectance_below_the_gap": 0.091, "electronic_polarisability_Å3_per_formula_unit": 44.7, "static_permittivity_tensor": null, "electronic_permittivity_tensor": [[3.94, -0.08, -0.03], [-0.08, 3.06, 0.42], [-0.03, 0.42, 3.42]], "born_charges_e": [{"site": "Cs", "mean": 1.4, "tensor": [[1.19, -0.02, -0.01], [-0.02, 1.72, -0.19], [-0.01, -0.23, 1.28]]}, {"site": "U1", "mean": 5.4, "tensor": [[6.93, -0.52, -0.31], [-0.24, 4.81, 0.32], [-0.75, 0.31, 4.47]]}, {"site": "U2", "mean": 5.76, "tensor": [[6.39, 0.2, -0.34], [-0.06, 5.07, 1.04], [0.2, 0.88, 5.82]]}, {"site": "Te", "mean": 3.47, "tensor": [[4.32, -0.62, 0.12], [-0.45, 2.71, 0.94], [-0.21, 1.5, 3.37]]}, {"site": "O1", "mean": -2.1, "tensor": [[-2.54, 0.07, -0.66], [-0.09, -0.74, -1.13], [-0.2, -0.59, -3.02]]}, {"site": "O2", "mean": -1.4, "tensor": [[-0.91, 0.02, -0.01], [0, -2.42, 0.48], [0, 0.49, -0.88]]}, {"site": "O3", "mean": -2.06, "tensor": [[-1.84, 0.27, -0.35], [-0.1, -2.22, -0.72], [-0.07, -1.77, -2.12]]}, {"site": "O4", "mean": -2.71, "tensor": [[-4.37, -0.06, -0.09], [-0.14, -0.89, -1.01], [-0.35, -0.82, -2.87]]}, {"site": "O5", "mean": -2.16, "tensor": [[-3.95, 0.13, 1.63], [0.63, -0.74, -0.5], [1.18, -0.21, -1.78]]}, {"site": "O6", "mean": -1.41, "tensor": [[-0.87, 0.3, -0.19], [0.11, -2.36, 0.5], [-0.15, 0.67, -1.01]]}, {"site": "O7", "mean": -1.49, "tensor": [[-0.88, -0.03, 0.05], [0.26, -2.54, 0.42], [-0.01, -0.07, -1.03]]}], "infrared_active_frequencies_cm-1": [26, 40, 56, 72, 78, 89, 112, 122, 143, 159, 176, 195, 219, 223, 243, 253, 261, 271, 282, 309, 338, 384, 424, 450, 667, 677, 773, 797, 834, 843], "permittivity_that_each_adds": null, "other_optical_frequencies_cm-1": [38, 55, 59, 62, 72, 85, 97, 120, 130, 142, 155, 161, 197, 204, 230, 257, 265, 274, 307, 337, 364, 378, 433, 531, 663, 678, 752, 790, 826, 845], "highest_polar_longitudinal_frequency_cm-1": 909}, "structure": {"cell": {"a": 7.017, "b": 7.662, "c": 8.616, "alpha": 110.48, "beta": 100.01, "gamma": 99.36}, "sites": [["Cs", "2i", 0.2964, 0.63, 0.1797], ["U", "1a", 0, 0, 0], ["U", "2i", 0.3983, 0.8213, 0.7713], ["Te", "2i", 0.1507, 0.3222, 0.4692], ["O", "2i", 0.033, 0.7722, 0.7461], ["O", "2i", 0.0388, 0.1898, 0.9199], ["O", "2i", 0.2013, 0.581, 0.4991], ["O", "2i", 0.3192, 0.9921, 0.0258], ["O", "2i", 0.3582, 0.2573, 0.3701], ["O", "2i", 0.3742, 0.0046, 0.6876], ["O", "2i", 0.3999, 0.6186, 0.8364]], "relaxed_in": "r²SCAN", "starting_structure": "a measured one from the Crystallography Open Database"}, "ground_state": {"method": "r²SCAN", "program": "dft", "energy_above_hull_meV_per_atom": 0, "magnetic_order": "none"}, "notes_on_the_results": {"notes": ["The static permittivity is too unsure to count as a result. It rests on a polar vibration so soft, at 26 cm⁻¹, that a small error in the forces would change it by more than a fifth. As calculated, the static permittivity would be principal values of 5.62, 12.9 and 26.5, with a mean of 15.0. The polar vibrations' mean frequency, weighted by what each adds and taken over inverse squares, is only roughly 38 cm⁻¹.", "The lowest optical vibration's kinetic energy is 41% O, 30% U, 18% Cs and 11% Te, and the highest one's 90% O.", "The structure's symmetry forbids piezoelectricity."]}, "run_times": {"this_property": ["r²SCAN DFPT Γ-point phonons, permittivity and Born charges with their ground state (21 atoms, 45 k-points, 96-point k-mesh for the field's response in a reduced basis): 36 min on 16 vCPUs (AMD EPYC)."]}}